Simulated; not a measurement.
{"formula": "K2PaNpTe4", "space_group": "P2/m", "property": "magnetic ground state among collinear orders", "method": {"name": "r²SCAN+rVV10", "program": "dft", "known_error": "On compounds of Ce, Yb and the actinides in our tests, it told rightly whether a magnet has a net moment or is an antiferromagnet in 29 of 41, and gave moments to 30 of 43 that have no magnetic order."}, "notes": ["The moments are spins alone, and a site's is that within a sphere whose radius is about 0.4 of its atom's shortest bond.", "A label such as Te1 counts that element's sites, in the structure's order.", "The values with spin–orbit coupling rest on a further run, with no atom moved and the spins started along c. All the others leave it out. A small change in an actinide's spin doesn't show that the coupling matters little.", "The polarisation is averaged over about 0.1 eV.", "Few compounds of Pa have been made, so a missing competing phase is likelier than usual.", "A partly filled 5f shell has several states in r²SCAN, and a calculation can end in one that is up to 0.1 eV per atom above the lowest, with another gap and another ranking of the magnetic orders. In our tests, r²SCAN's volumes for metals with moments on uranium, plutonium or americium ran from 6% too small to 15% too large.", "The moments on protactinium and neptunium are the spins alone, without the orbital moment, which opposes the spin and is usually as large or larger. The real moments on protactinium and neptunium, and their order, may be quite different, and in many such metals they vanish.", "r²SCAN+rVV10 can give a metal moments that are too large, or that the real one lacks, and can choose the wrong order."], "caution": "Some of these results are doubtful; see the notes after them.", "structure": {"cell": {"a": 7.87, "b": 4.467, "c": 8.583, "beta": 107.16}, "sites": [["K", "1a", 0, 0, 0], ["K", "1e", 0.5, 0.5, 0], ["Pa", "1f", 0, 0.5, 0.5], ["Np", "1g", 0.5, 0, 0.5], ["Te", "2m", 0.2384, 0, 0.7186], ["Te", "2n", 0.2571, 0.5, 0.2812]], "relaxed_in": "r²SCAN+rVV10", "starting_structure": "a calculated one from the Alexandria database"}, "values": {"magnetic_order": "ferromagnetic", "kind_of_order_is_decided_in_this_method": false, "net_moment_μB_per_formula_unit": 6.0, "magnetisation_T": 0.24, "site_moments_μB": {"Pa": 1.46, "Np": 3.92, "Te1": -0.04, "Te2": -0.05}, "spin_polarisation_at_fermi_level_percent": 100, "whole_band_gap_of_the_insulating_spin_eV": 2.05, "with_spin_orbit": {"sizes_of_spin_moments_μB": {"Pa": 1.34, "Np": 3.78}, "net_spin_moment_μB_per_formula_unit": 5.8}, "without_it_on_the_same_k_points": {"sizes_of_spin_moments_μB": {"Pa": 1.47, "Np": 3.92}, "net_spin_moment_μB_per_formula_unit": 6.0}, "list_of_orders": [{"order": "parallel spins", "energy_meV_per_magnetic_atom": 0}, {"order": "spins opposed in none of the Pa–Pa pairs at 4.47 Å, none of the Np–Np pairs at 4.47 Å, none of the Np–Pa pairs at 4.53 Å and all of the Pa–Pa pairs at 8.58 Å", "energy_meV_per_magnetic_atom": 4.8}, {"order": "spins opposed in none of the Pa–Pa pairs at 4.47 Å, none of the Np–Np pairs at 4.47 Å, half of the Np–Pa pairs at 4.53 Å and none of the Pa–Pa pairs at 8.58 Å", "energy_meV_per_magnetic_atom": 26}, {"order": "Np opposed to Pa (spins opposed in none of the Pa–Pa pairs at 4.47 Å, none of the Np–Np pairs at 4.47 Å, all of the Np–Pa pairs at 4.53 Å and none of the Pa–Pa pairs at 8.58 Å)", "energy_meV_per_magnetic_atom": 59}, {"order": "spins opposed in all of the Pa–Pa pairs at 4.47 Å, all of the Np–Np pairs at 4.47 Å, half of the Np–Pa pairs at 4.53 Å and none of the Pa–Pa pairs at 8.58 Å", "energy_meV_per_magnetic_atom": 89}]}, "ground_state": {"method": "r²SCAN+rVV10", "program": "dft", "energy_above_hull_meV_per_atom": 12}, "notes_on_the_results": {"notes": ["By their coarse meshes of k-points, the list's energies can be several meV off.", "The magnetic order is undecided, since the lowest states are too close to rank with confidence. One of them has opposed spins and no net moment, and the values are for another.", "This is the lowest state found from nine collinear starts. The list's distances and energies, per Pa or Np atom, are from rougher runs with fewer k-points, on the structure relaxed from parallel spins. With the two compared states relaxed and with the full k-points, the best other state lies 2.4 meV per Pa or Np atom higher. The list leaves out further states, from +36 up.", "It is a half-metal, with its gap in the minority spin. DFT can miss strong correlation in the 5f bands of protactinium and neptunium, so the real states at the Fermi level may be quite different."]}}